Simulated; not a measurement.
{"kind": "a ferroelectric domain wall", "material": "ZrO₂", "phase": "the polar orthorhombic phase (Pca2₁), with its long axis a, its polar and spacer layers of oxygen stacked along b, and its polar axis c. Its non-polar parent is taken as the cubic fluorite", "condition": "a bulk crystal strained across its polar axis, by −3% in both directions, with c relaxed, as in a film", "wall": "180° wall on (010), with the tetragonal pattern kept and the polar layers in register", "domains": "B is A under the operation (−a,b,−c) about a cation's site of the cubic fluorite. The tetragonal pattern is the oxygen columns' alternating shift along a.", "route": "As the wall moves, each oxygen stays within its own tetrahedron of cations.", "method": "Plane-wave PAW DFT at 0 K, with no applied field and no zero-point energy, in the DFT code, whose builds are named with the runs below. The main method is r²SCAN+rVV10, on whose forces the structures were relaxed. The periodic cell has 132 sites and two walls, and is 54 Å long. The learned potential PET-MAD proposed some starts and steps.", "lab_check": "No measured wall energy, barrier or binding energy was found for HfO₂ or ZrO₂, so these values are unchecked. Of the first twelve 180° walls calculated in Hf₀.₅Zr₀.₅O₂, the main method's lowest is the one that is locally Pbca, which is the one that has been imaged (PMC8814215). That is a weak test, since earlier calculations agree. A preprint's line scans find more La at two of HfO₂'s walls than in the domains (arXiv:2603.15041), and our mark, set beforehand, was that La paired with a vacancy binds by over 0.05 eV at more than half of the walls. It does so at four of the six that were calculated, one of them by only 0.07 eV, and the other two give no binding, since the vacancy hops. That too is weak, as it tests only a sign, and our rule for telling a hop was settled after those runs.", "the_same_wall_relaxed_in_other_methods_on_their_own_lattices": {"doubts": ["Some of these results are doubtful; see the notes after them."], "wall_energy_mJ_per_m2": {"r²SCAN": 337.4}, "barrier_to_one_step_mJ_per_m2": {"r²SCAN": 28.5}, "notes_on_the_results": {"doubts": ["In r²SCAN+rVV10 there is no value, since the domains didn't keep their structure.", "In PBEsol there is no value, since the domains didn't keep their structure."]}}, "no_result": "On relaxing in r²SCAN+rVV10, the domains didn't keep their structure. The wall or the domains' own phase may be unstable, or the wall too thick for this cell.", "run_times": ["r²SCAN+rVV10 relaxation of the unit cell, with starts or steps proposed by the learned potential PET-MAD, and its Berry phases, 2 runs (12 atoms): 42 to 91 s each on 8 vCPUs (AMD EPYC).", "r²SCAN+rVV10 relaxations and elastic bands of a clean wall in the DFT code, with starts or steps proposed by the learned potential PET-MAD and a rough term for long-range fields (132 atoms): 535 s on 16 vCPUs (AMD EPYC).", "r²SCAN relaxation of the unit cell, with starts or steps proposed by the learned potential PET-MAD, and its Berry phases, 2 runs (12 atoms): 49 to 66 s each on 8 vCPUs (AMD EPYC).", "r²SCAN relaxations and elastic bands of a clean wall in the DFT code, with starts or steps proposed by the learned potential PET-MAD and a rough term for long-range fields (132 atoms): 4,252 s on 16 vCPUs (AMD EPYC).", "r²SCAN single points, with a search for lower electronic states (132 atoms): 548 s on 16 vCPUs (AMD EPYC).", "PBEsol relaxation of the unit cell, with starts or steps proposed by the learned potential PET-MAD, and its Berry phases, 2 runs (12 atoms): 51 to 95 s each on 8 vCPUs (AMD EPYC).", "PBEsol relaxations and elastic bands of a clean wall in the DFT code, with starts or steps proposed by the learned potential PET-MAD and a rough term for long-range fields (132 atoms): 544 s on 16 vCPUs (AMD EPYC)."]}